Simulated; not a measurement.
{"formula": "Bi2O2(TeO3)", "space_group": "Aem2", "property": "point defect", "of": {"defect": "interstitial Bi"}, "method": {"name": "r²SCAN+rVV10 supercell at one k-point, searched from several starting structures in PBEsol, relaxed in VASP, given its energies by single points in our DFT code, corrected for its size, and set against HSE06's band edges", "program": "VASP 6.6.1 for the supercells' structures, with our DFT code for their energies, our DFT code for the band edges and the permittivity, and pydefect 0.10.1 for the correction", "known_error": "This sort of defect wasn't checked systematically, but donors' levels deeper than 0.1 eV were 0.4 eV from measured ones on average, and anion vacancies' 0.6 eV; formation energies were 0.5 eV off for Schottky and Frenkel pairs, nearly all in halides, and a like calculation of neutral oxygen vacancies was 0.8 eV off. All those tests but the oxygen vacancies' had VASP's energies for the supercells, and not our DFT code's. The cells weren't relaxed again in our DFT code, which would usually change the energies only slightly."}, "notes": ["Charges from +5 to +1 were calculated, in a supercell of 96 atoms whose images lie 11.5 Å apart. There, at one mean-value k-point, away from Γ, VASP relaxed 19 defect structures with PBEsol, and then, with r²SCAN+rVV10, the best at each charge that the defect held. A relaxation stops, often at its first step in the second functional, once it is predicted to gain under 4 meV more in the first or 8 meV in the second, and that gain is counted. One that runs out of steps may have up to 50 meV left. The size correction (after Kumagai and Oba) uses a static permittivity of 17 to 51 by axis.", "The remaining notes are on the crystal's structure and ground state.", "Without spin–orbit coupling, a wide gap in r²SCAN+rVV10 of an oxide of Bi is typically within about 10% of the measured edge of absorption."], "caution": "Some of these results are doubtful; see the notes after them.", "structure": {"cell": {"a": 11.542, "b": 16.442, "c": 5.497}, "sites": [["Bi", "4c", 0.1208, 0.25, 0], ["Bi", "4c", 0.3763, 0.25, 0.4822], ["Bi", "8d", 0.1088, 0.085, 0.4682], ["Te", "8d", 0.3685, 0.0797, 0.9602], ["O", "4a", 0, 0, 0.2671], ["O", "4c", 0.2095, 0.25, 0.3492], ["O", "8d", 0.0186, 0.1606, 0.1884], ["O", "8d", 0.2349, 0.0454, 0.1216], ["O", "8d", 0.2965, 0.1593, 0.7682], ["O", "8d", 0.4336, 0.1449, 0.2061]], "relaxed_in": "r²SCAN+rVV10", "starting_structure": "a measured one from the Crystallography Open Database"}, "values": {"host_band_gap_eV": 3.14, "stable_charges": [3, 1], "further_charges_may_be_stable": true, "transition_levels": [{"charges": "+3/+1", "above_valence_band_eV": 1.77, "below_conduction_band_eV": 1.37}], "formation_energy_with_fermi_level_at_valence_band_top_eV": {"+3": -2.24, "+2": null, "+1": 1.3}, "formation_energy_with_fermi_level_in_mid_gap_eV": 2.47, "growth_for_these_energies": {"favours_the_defect": "most", "chemical_potentials_from_elements_at_0_K_eV": {"Bi": -0.6}, "in_equilibrium_with": ["solid Bi₂O₂Te from the Materials Project", "solid Bi₂O₃ from the Materials Project"]}, "opposite_growth": {"chemical_potentials_from_elements_at_0_K_eV": {"Bi": -1.16}, "in_equilibrium_with": ["solid Bi₆Te₂O₁₅", "solid Bi₂O(TeO₃)₂ from the Materials Project"], "adds_to_formation_energy_eV": 0.55}}, "ground_state": {"method": "r²SCAN+rVV10", "program": "our DFT code", "energy_above_hull_meV_per_atom": 0, "magnetic_order": "none"}, "notes_on_the_results": {"notes": ["Aligned by the mean electrostatic potential, HSE06's valence-band top lies 0.45 eV below r²SCAN+rVV10's, and its conduction-band bottom 0.23 eV above r²SCAN+rVV10's, whose gap is 2.47 eV with the supercell's settings. These values leave out spin–orbit coupling, which narrows the ground state's gap by 0.07 eV. Unless it is said below, a deep level stays put while those edges move, so its depth changes by that edge's shift.", "The formation energies and levels are from single points in our DFT code with r²SCAN+rVV10, at the same k-point, on the structures that VASP relaxed: the perfect cell's and the defect's at charges of +5, +4, +3, +2 and +1. The elements' energies are our DFT code's too, as the chemical potentials are. The structures, the spins, the orbitals that decide which states count, the trapped electron's binding and the band masses are VASP's. So are r²SCAN's own gap and band edges above.", "The level (+3/+1) takes more than one electron at once, but a charge between may be stable, so a negative U isn't shown. It isn't known whether the defect can turn negative.", "At a charge of +3, it has 5 O at 2.18 to 2.50 Å, and 2 Bi atoms have moved 0.7 Å away from it. At a charge of +1, it has 3 O at 2.10 to 2.37 Å, and one O atom has moved 1.8 Å off its site. At a charge of +5, it has 5 O at 2.21 to 2.59 Å, and one Te atom has moved 2.0 Å away from it.", "From its element at 0 K, whatever else that would form, it costs 0.60 eV less.", "At a charge of +5 the correction for the cell's size is 2.0 eV. It takes the charge as a point, and hasn't been tested here at so high a charge, so what rests on that state is less sure than usual.", "These further numbers aren't settled. A state at a charge of +4 isn't counted, since a carrier might trap itself more deeply. If it is counted, then by r²SCAN+rVV10's own states, at +5, +4, +3, +2 and +1, the metastable (+5/+4) lies 1.04 eV above the valence-band top. At a charge of +4 the search for a trapped electron found one that is bound by 2.38 eV, but only 20% of it lies on its leading atom. The distortion that traps the electron costs 0.68 eV, so that its light would peak at 0.07 eV. With a calculated band mass of 0.77 free-electron masses, a hydrogen-like model would bind the electron at a charge of 0 by roughly 0.013 eV.", "At a charge of +5, but for the move of the valence-band top to HSE06's, holes are bound hardly more deeply than in the perfect crystal, if at all, and may lie on the host. So that charge isn't counted. Whether a charge more positive than +3 is stable isn't known, since that turns on an energy that this method can't give. No charge more negative than +1 was calculated. The defect may rearrange again to take more carriers, so which of those are stable isn't known.", "These numbers aren't settled, and are only for information. With the Fermi level at the valence-band top, the formation energy came out at −3.66 eV at a charge of +5 and 4.43 eV or less at 0. A bound isn't a run's energy, but that of the next charge with a weakly bound carrier added. Counted from the valence-band top, the runs put the level (+5/+3) at 0.71 eV.", "O₂ is taken as no richer than at 1000 K and 1 bar, and all else is at 0 K. With the Fermi level near enough to the valence-band top its energy is below zero, so it would form until it had pushed the Fermi level back.", "Only its likeliest places were calculated, so a lower one may have been missed. At a charge of +5 it has pushed one Te so far that it may have taken that atom's site, and left that atom as the interstitial. The two may then cost less apart. Only the nearest neighbours are listed, so longer bonds may be left out. In such a compound of Bi, HSE06's gap may be too wide as well as too narrow, and the levels' depths err with it. The edges' error also passes into the formation energies of charged states, and of those with a shallow or localised carrier.", "At some charges this defect may be lower with a carrier that traps itself beside it, since such a trap wasn't sought at every charge. So the values that this is likeliest to change aren't given, and the others are for the structures that were found."]}, "run_times": {"this_property": ["Our DFT code, r²SCAN single point (32 atoms, 24 k-points): 40 s on 4 vCPUs (Intel Xeon 6975P-C).", "Our DFT code, r²SCAN single point (32 atoms, 96 k-points): 19 s on 16 vCPUs (AMD EPYC).", "Our DFT code, r²SCAN single point with band energies, 3 runs (32 atoms): from 35 s (48 k-points, bands at 4 k-points) to 1.9 min (24 k-points, bands at 28 k-points) on 4 vCPUs, summing to 3.4 min.", "Our DFT code, HSE06 single point with band energies (32 atoms, 24 k-points, bands at 1 k-point): 2.4 min on 32 vCPUs (AMD EPYC).", "Our DFT code, r²SCAN DFPT Γ-point phonons, permittivity and Born charges with their ground state (32 atoms, 45 k-points, further k-points of its own for the field's response): 11 s on one H100 GPU.", "Our DFT code, r²SCAN DFPT Γ-point phonons with their ground state (32 atoms, 120 k-points): 6.2 min on 16 vCPUs (AMD EPYC).", "pydefect, finite-size charge corrections, 31 runs: 2 to 12 s each on 4 vCPUs, summing to 97 s.", "Our DFT code, r²SCAN+rVV10 single point, 6 runs (1 k-point): from 65 s (96 atoms) to 8.8 min (97 atoms, spin-polarised, charged cell) on 4 vCPUs (Intel Xeon), summing to 20 min.", "Our DFT code, r²SCAN+rVV10 single point with band energies (32 atoms, 48 k-points, bands at 4 k-points): 88 s on 4 vCPUs (Intel Xeon).", "Its runs, timed or not, include those on the perfect crystal, and any on an element, but not those behind its hull of competing phases."]}}